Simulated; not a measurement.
{"formula": "Rb2PuF7", "space_group": "C2/c", "property": "relaxed structure and formation energy", "method": {"name": "r²SCAN", "program": "dft", "known_error": "On compounds of Pa to Cm in our tests, with or without rVV10, it missed over 50 measured formation enthalpies by 0.07 to 0.08 eV per atom and 147 volumes by 2.2% on average."}, "notes": ["The values with spin–orbit coupling rest on a further run, with no atom moved and the spins started along c. All the others leave it out. With Pa to Cm we haven't tested the coupling's effect on the formation energy against measurement, and it can differ much between functionals and between programs.", "The hull is built from a list of measured and predicted phases of these elements, in the same method. Most of those were relaxed by a learned potential and then loosely by DFT, which in a few left the potential's cell as it was.", "In our tests the cohesive energies of Th to Cm missed by up to 1 eV per atom.", "The density takes Pu's mass number as 244.", "A label such as F1 counts that element's sites, in the structure's order.", "The formation energy is relative to bcc Rb, distorted δ-Pu (not its usual form, antiferromagnetic in r²SCAN, unlike the real metal) and F₂ molecules.", "A partly filled 5f shell has several states in r²SCAN, and a calculation can end in one that is up to 0.1 eV per atom above the lowest, with another gap and another ranking of the magnetic orders.", "The moments on plutonium are the spins alone, without the orbital moment, which opposes the spin and is usually as large or larger. The real moments on plutonium, and their order, may be quite different, or they may vanish.", "Plutonium has no stable isotope, so this crystal is radioactive.", "With spin–orbit coupling a gap in r²SCAN is usually too narrow, so it needn't be nearer the real one than the gap without.", "r²SCAN can choose the wrong magnetic order, or give one to a crystal that really has none."], "caution": "Some of these results are doubtful; see the notes after them.", "values": {"formation_energy_eV_per_atom": -3.342, "energy_above_hull_meV_per_atom": 5, "cohesive_energy_eV_per_atom": 4.43, "band_gap_eV": 1.41, "gap_is_direct": false, "least_direct_gap_eV": 1.44, "density_g_per_cm3": 5.61, "volume_Å3_per_atom": 16.21, "magnetic_order": "ferromagnetic", "kind_of_order_is_decided_in_this_method": false, "net_moment_μB_per_formula_unit": 3.0, "formation_energy_with_spin_orbit_eV_per_atom": -3.376, "band_gap_with_spin_orbit_eV": 1.15, "dimensions_of_bonding": 3, "is_polar": false, "nearest_neighbours_Å": {"Pu–F": 2.12, "Rb–F": 2.79}, "neighbours": {"Rb": "10 F at 2.79 to 3.30 Å [3 more F at 3.93 to 3.94 Å]", "Pu": "9 F (7 at 2.12 to 2.21 and 2 at 2.55 Å)", "F1": "1 Pu at 2.16 Å and 4 Rb (2 at 2.81 and 2 at 3.30 Å)", "F2": "2 Pu at 2.21 and 2.55 Å and 2 Rb at 2.79 and 3.10 Å", "F3": "1 Pu at 2.17 Å and 3 Rb (1 at 2.95, 1 at 2.98 and 1 at 3.00 Å)", "F4": "1 Pu at 2.12 Å and 3 Rb (1 at 2.82, 1 at 2.86 and 1 at 2.93 Å)"}, "lowest_mixture_of_other_formulas": [{"formula": "Rb3PuF8", "space_group": "I4/mmm", "share_of_atoms": 0.6, "formation_energy_eV_per_atom": -3.309, "structure_is_from": "OQMD"}, {"formula": "RbPuF6", "space_group": "R-3", "share_of_atoms": 0.4, "formation_energy_eV_per_atom": -3.407, "structure_is_from": "Alexandria"}], "energy_above_that_mixture_meV_per_atom": 5}, "structure": {"cell": {"a": 14.293, "b": 6.908, "c": 8.133, "beta": 126.14}, "sites": [["Rb", "8f", 0.1733, 0.0133, 0.2303], ["Pu", "4e", 0, 0.5364, 0.25], ["F", "4e", 0, 0.8489, 0.25], ["F", "8f", 0.0745, 0.3747, 0.0663], ["F", "8f", 0.1093, 0.2928, 0.4281], ["F", "8f", 0.1707, 0.3811, 0.8589]], "relaxed_in": "r²SCAN", "before_relaxation": {"source": "a calculated one from the Alexandria database", "space_group": "C2/c", "cell": {"a": 14.608, "b": 7.294, "c": 9.604, "beta": 129.27}, "sites": [["Rb", "8f", 0.1849, 0.0656, 0.2767], ["Pu", "4e", 0, 0.6047, 0.25], ["F", "4e", 0, 0.898, 0.25], ["F", "8f", 0.0846, 0.3607, 0.0236], ["F", "8f", 0.1117, 0.3574, 0.3731], ["F", "8f", 0.1589, 0.3318, 0.7928]]}}, "notes_on_the_results": {"notes": ["DFT reaches this structure both by itself and after a learned potential has taken the relaxation's first steps. No distortion of lower symmetry was looked for, except any that an order of spins or orbitals brings, so the crystal may be unstable against one.", "The lowest orders that were compared lie within 1 meV per magnetic atom of each other, so in this method the crystal would order only below about 10 K, if at all, unless other pairs of spins couple more strongly.", "The crystal's relaxation moved far from the starting structure.", "Through its 9 F, Pu shares edges with 2 Pu. That count leaves out Rb.", "The magnetic order is undecided, since the lowest states are too close to rank with confidence.", "The band gap is indirect, from the zone-boundary point k = (0.5, 0.5, −0.5) to the zone-boundary point k = (1, 0, 0). Both edges of the gap belong to the majority spin. The least direct gap within one spin lies at the zone-boundary point k = (1, 0, 0). r²SCAN puts the filled 5f levels of plutonium too high and the empty ones too low, so the real gap may be much wider than r²SCAN's, as it was by 1.5 to 2 eV in our tests of three dioxides. Here k is in the reciprocal axes of the conventional cell."]}, "run_times": {"relaxation_and_ground_state": ["The learned potential PET-OMat, first guess at the structure, which DFT may not use (20 atoms): 13 s on 4 vCPUs (AMD EPYC).", "r²SCAN single point, 8 runs (20 atoms): from 32 s (30 k-points, light settings) to 91 s (30 k-points, spin-polarised, light settings) on 4 vCPUs, summing to 8.6 min.", "r²SCAN single point, 34 runs (spin-polarised): from 14 s (20 atoms, 75 k-points, light settings) to 3.4 min (40 atoms, 64 k-points, light settings) on 16 vCPUs, summing to 33 min.", "r²SCAN single point (40 atoms, 64 k-points, spin-polarised, light settings): 7.9 min on 32 vCPUs (Intel Xeon).", "r²SCAN relaxation, 4 runs (20 atoms, spin-polarised): from 21 s (24 k-points, 2 steps) to 4.0 min (24 k-points, 19 steps) on 16 vCPUs, summing to 7.5 min.", "r²SCAN single point with band energies, 3 runs (20 atoms, spin-polarised): from 20 s (24 k-points, bands at 15 k-points) to 50 s (128 k-points, bands at 67 k-points) on 16 vCPUs (AMD EPYC), summing to 1.8 min.", "r²SCAN+SOC single point with band energies, 2 runs (20 atoms, 24 k-points): 95 s (bands at 15 k-points) and 5.0 min (with a search for the band edges over many further k-points) on 16 vCPUs (AMD EPYC).", "Together these used 18 vCPU-hours."]}}